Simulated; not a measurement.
{"formula": "Y3ScRu8", "space_group": "R3m", "property": "Bader charges", "method": {"name": "r²SCAN, with Bader's analysis of the density", "program": "our DFT code", "known_error": "In our tests on over 100 crystals, our DFT code's and VASP's mean charges of an element differed by 0.01 e in the median, and by about 0.3 e at most, in perchlorates, where our DFT code's match a calculation with all the electrons."}, "notes": ["A Bader charge is not an oxidation state: in a salt it's usually smaller, and in an alloy it also counts how the atoms share the space.", "Our own script averages the atoms' charges, and gives any maximum of the density on a bond between two like atoms of a non-metal or metalloid to those atoms.", "Electrons between the atoms, as in an electride, count as an atom's unless the density has a maximum there."], "caution": "The crystal's structure or ground state is in some doubt; see the notes after the results.", "structure": {"cell": {"a": 5.275, "c": 25.841}, "sites": [["Y", "3a", 0, 0, 0], ["Y", "3a", 0, 0, 0.1258], ["Y", "3a", 0, 0, 0.5014], ["Sc", "3a", 0, 0, 0.6254], ["Ru", "3a", 0, 0, 0.3137], ["Ru", "3a", 0, 0, 0.8139], ["Ru", "9b", 0.1657, 0.8343, 0.8983], ["Ru", "9b", 0.1695, 0.8305, 0.3948]], "relaxed_in": "r²SCAN", "starting_structure": "a calculated one from the Alexandria database"}, "values": {"mean_charges_e": {"Y": 1.62, "Sc": 1.58, "Ru": -0.81}, "mean_basin_volumes_Å3": {"Y": 14.2, "Sc": 11.1, "Ru": 19.2}}, "ground_state": {"method": "r²SCAN", "program": "our DFT code", "energy_above_hull_meV_per_atom": 37, "magnetic_order": "ferromagnetic", "kind_of_order_is_decided_in_this_method": false}, "notes_on_the_results": {"notes": ["The remaining notes are on the crystal's structure and ground state.", "The magnetic order is undecided, since the lowest states are too close to rank with confidence. DFT often gives a metal weak moments that the real one lacks, so this one's may not be real."]}, "run_times": {"this_property": ["Our DFT code, r²SCAN single point with Bader charges (12 atoms, 500 k-points, spin-polarised): 68 s on 16 vCPUs (AMD EPYC)."]}}